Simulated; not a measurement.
{"formula": "Cs2CrO4", "space_group": "Pnma", "property": "the cohesive energy", "method": {"name": "diffusion Monte Carlo on cohesion, starting from the crystal as relaxed in r²SCAN", "program": "QMCPACK 4.4.0; Quantum ESPRESSO 7.5", "as_run": ["QMCPACK calculated the energy by diffusion Monte Carlo, with the nodes of LDA's orbitals, for the structure that r²SCAN relaxed, and moved no atom."], "by_quantity": ["cohesive energy: diffusion Monte Carlo"], "in_general": "Fixed-node diffusion Monte Carlo on LDA's orbitals with ccECP pseudopotentials, extrapolated from two supercells and two time steps, without vibrations or spin–orbit coupling. In our tests this set-up missed twelve simple crystals' measurements without zero-point energy (Goldzak et al., 2022) by 0.05 eV per atom on average and 0.12 at most. r²SCAN's average was 0.06. This set-up missed some compounds of Ti or later groups' metals by up to 0.8. Quantum ESPRESSO gives the crystal's orbitals and size corrections, and QMCPACK its energy. The free atoms are QMCPACK's on PySCF's orbitals, or PySCF's alone for H, Li, Be, Na and Mg. Our own scripts extrapolate the energies.", "caveats": ["In our tests, compounds of V, Cr and Fe were bound too weakly, by up to 2.4 eV for each such atom, so the cohesive energy of Cs₂CrO₄ may be up to 0.34 eV per atom too low, beyond its error.", "The error is that of the walks' statistics and of the extrapolation from two supercells to an endless crystal, with an allowance for the fixed nodes and the pseudopotentials. That allowance, 0.06 eV per atom, mostly cancels between two forms of one formula. But a run scatters by about 0.02, or about its statistical error where that is larger, and such scatter doesn't cancel."]}, "notes": ["QMCPACK calculated the energy by diffusion Monte Carlo, with the nodes of LDA's orbitals, for the structure that r²SCAN relaxed, and moved no atom.", "The error is that of the walks' statistics and of the extrapolation from two supercells to an endless crystal, with an allowance for the fixed nodes and the pseudopotentials. That allowance, 0.06 eV per atom, mostly cancels between two forms of one formula. But a run scatters by about 0.02, or about its statistical error where that is larger, and such scatter doesn't cancel. The statistical error is a chosen aim, which longer walks would lower."], "caution": "Some of these results are doubtful; see the notes after them.", "values": {"cohesive_energy_by_diffusion_Monte_Carlo_in_eV_per_atom": 4.07, "correction_by_diffusion_Monte_Carlo_to_the_cohesive_energy_in_eV_per_atom": null}, "structure": {"cell": {"a": 8.452, "b": 6.295, "c": 11.216}, "sites": [["Cs", "4c", 0.0153, 0.25, 0.1949], ["Cs", "4c", 0.3315, 0.25, 0.9101], ["Cr", "4c", 0.2647, 0.25, 0.5799], ["O", "4c", 0.208, 0.25, 0.4393], ["O", "4c", 0.4583, 0.25, 0.5876], ["O", "8d", 0.1948, 0.0361, 0.6455]], "relaxed_in": "r²SCAN", "starting_structure": "a measured one from the Crystallography Open Database"}, "notes_on_the_results": {"notes": ["Cohesive energy by diffusion Monte Carlo: 4.07 ± 0.09 eV per atom, from free atoms with the same pseudopotentials, without zero-point motion.", "r²SCAN itself gives 4.48 eV per atom. The difference, −0.41, doesn't count as a correction, since this set-up may have a larger error for such a compound.", "The walks were in supercells of 28 and 84 atoms at a time step of 0.025 Ha⁻¹, and in the smaller at 0.05 too. Their cohesive energies were first corrected in LDA, by +0.023 and +0.000 eV per atom for their k-points, and by −0.213 and −0.071 for their size, after Kwee, Zhang and Krakauer (2008). The extrapolation to an endless crystal then changes the larger's by +0.020, and that to no time step by −0.134. The walks' statistics alone give an error of 0.056. In our tests, compounds of V, Cr and Fe were bound too weakly, by up to 2.4 eV for each such atom, so the cohesive energy of Cs₂CrO₄ may be up to 0.34 eV per atom too low, beyond its error."], "on_the_method": {"uncertainty_of_the_calculation": {"cohesive energy": "0.09 eV per atom"}}}, "run_times": {"this_calculation": ["Quantum ESPRESSO, LDA ground states without and with the KZK finite-size correction (28 atoms, 32 k-points, 420 Ry cutoff): 60 min on 32 vCPUs (AMD EPYC)."]}}